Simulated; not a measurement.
{"formula": "MgAs2Se4", "space_group": "R-3m", "property": "dielectric response", "method": {"name": "r²SCAN perturbation theory for the field, and r²SCAN+rVV10 finite displacements for the vibrations, at 0 K", "program": "dft", "known_error": "In our tests against measurements, in r²SCAN, electronic permittivities of main-group and closed-shell compounds were typically 4% too high (65 crystals), and static ones over 40 were from 6 to 130% too high, the largest worst (8, mostly measured at room temperature)."}, "notes": ["In our tests on crystals that have gaps under 1.5 eV and no Pb or Bi, the electronic permittivity was up to 40% off.", "The indices and the reflectance, at normal incidence, hold well below the gap and above the vibrations, and the polarisability is by Clausius and Mossotti's relation. A single permittivity is a mean over directions, and the single index and the reflectance follow from the mean electronic permittivity. The principal indices are listed lowest first, and the birefringence is their spread.", "Tensors have x along a and y in the plane of a and b, and a Born tensor is that of the atom at its site's listed position, with a row for each direction of the field. An element's sites are numbered in the structure's order.", "The listed frequencies are harmonic, at Γ and transverse, with each degenerate set given once. Stability away from Γ wasn't calculated."], "caution": "Some of these results are doubtful; see the notes after them.", "structure": {"cell": {"a": 3.814, "c": 37.584}, "sites": [["Mg", "3a", 0, 0, 0], ["As", "6c", 0, 0, 0.4227], ["Se", "6c", 0, 0, 0.1267], ["Se", "6c", 0, 0, 0.2917]], "relaxed_in": "r²SCAN+rVV10", "starting_structure": "a calculated one from the Alexandria database"}, "values": {"static_permittivity": 121, "electronic_permittivity": 15.6, "ionic_permittivity": 105, "refractive_index": 3.94, "principal_refractive_indices": [3.196, 4.269, 4.269], "birefringence": 1.073, "reflectance_below_the_gap": 0.355, "electronic_polarisability_Å3_per_formula_unit": 31.2, "static_permittivity_tensor": [[174, 0, 0], [0, 174, 0], [0, 0, 15.3]], "electronic_permittivity_tensor": [[18.2, 0, 0], [0, 18.2, 0], [0, 0, 10.2]], "born_charges_e": [{"site": "Mg", "mean": 3.3, "tensor": [[3.2, 0, 0], [0, 3.2, 0], [0, 0, 3.51]]}, {"site": "As", "mean": 5.06, "tensor": [[6.78, 0, 0], [0, 6.78, 0], [0, 0, 1.63]]}, {"site": "Se1", "mean": -2.8, "tensor": [[-4.0, 0, 0], [0, -4.0, 0], [0, 0, -0.41]]}, {"site": "Se2", "mean": -3.91, "tensor": [[-4.38, 0, 0], [0, -4.38, 0], [0, 0, -2.97]]}], "infrared_active_frequencies_cm-1": [60, 131, 135, 218, 229, 286], "permittivity_that_each_adds": [94.9, 7.6, 0.5, 1.1, 0.77, 0.42], "other_optical_frequencies_cm-1": [43, 75, 81, 154, 174, 251], "highest_polar_longitudinal_frequency_cm-1": 310}, "ground_state": {"method": "r²SCAN+rVV10", "program": "dft", "energy_above_hull_meV_per_atom": 52, "magnetic_order": "none"}, "notes_on_the_results": {"notes": ["The least direct gap is only 0.92 eV in r²SCAN+rVV10, whose gaps are usually too narrow, so the electronic permittivity and the figures that grow with it may be too large. In our tests r²SCAN's ε∞ was 7% above measurement in GaAs, but 29% in Cu₂O, whose band edge has d states.", "Of the 105 that the ions add to the mean permittivity, 94.9 comes from the vibration at 60 cm⁻¹ (kinetic energy 59% As and 40% Se). The polar vibrations' mean frequency, weighted by what each adds and taken over inverse squares, is 63 cm⁻¹.", "The lowest optical vibration's kinetic energy is 65% As and 35% Se, and the highest one's 75% Mg and 17% As.", "The structure's symmetry forbids piezoelectricity.", "The remaining notes are on the crystal's structure and ground state.", "At its size, the gap in r²SCAN+rVV10 is typically 20 to 40% too narrow, by our tests, and can be under half the real one."]}, "run_times": {"this_property": ["r²SCAN+rVV10 finite-difference Γ-point phonons with their ground state, 2 runs (7 atoms): 31 s (128 k-points) and 2.2 min (675 k-points) on 16 vCPUs (Intel Xeon).", "r²SCAN DFPT permittivity and Born charges with their ground state (7 atoms, 128 k-points, 432-point k-mesh for the density and further k-points of its own for the field's response): 57 s on 16 vCPUs (AMD EPYC).", "Together these used 58 vCPU-minutes."]}}